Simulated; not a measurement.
{"formula": "HfCu2Au", "space_group": "Pmmn", "property": "relaxed structure and formation energy", "method": {"name": "r²SCAN", "program": "our DFT code", "known_error": "On alloys and other crystals with few anions or none in our tests, it missed measured formation enthalpies by 0.05 eV per atom and volumes by 1.5% on average. Its competing phases and elements may have used any of our builds. Put on one zero, their energies agreed within 0.13 meV per atom in nine of ten, but about one magnetic run in fifty ended in another state."}, "notes": ["A learned potential took the relaxation's first steps, and DFT finished it. No distortion of lower symmetry was looked for, except any that an order of spins or orbitals brings, so the crystal may be unstable against one.", "The values with spin–orbit coupling rest on a further run, with no atom moved. All the others leave it out. In our tests on six compounds, our DFT code and VASP differed by 0.01 eV per atom on average in the coupling's effect on the formation energy.", "The hull is built from a list of measured and predicted phases of these elements, in the same method. Most of those were relaxed by a learned potential and then loosely by DFT, which in a few left the potential's cell as it was.", "In our tests the cohesive energies of 22 transition metals missed by 0.4 eV per atom on average, and a compound carries its elements' errors in proportion.", "The states at the Fermi level are averaged over about 0.1 eV.", "The formation energy is relative to hcp Hf, fcc Cu and fcc Au.", "Our list of phases has no other structure of this formula, so none was compared."], "structure": {"origin_choice": 2, "cell": {"a": 4.535, "b": 5.812, "c": 4.605}, "sites": [["Hf", "2a", 0.25, 0.25, 0.1678], ["Cu", "4e", 0.25, 0.5047, 0.6646], ["Au", "2b", 0.25, 0.75, 0.1834]], "relaxed_in": "r²SCAN", "before_relaxation": {"source": "a calculated one from the Alexandria database", "space_group": "Pmmn", "origin_choice": 2, "cell": {"a": 4.6, "b": 5.838, "c": 4.653}, "sites": [["Hf", "2a", 0.25, 0.25, 0.1651], ["Cu", "4e", 0.25, 0.505, 0.6626], ["Au", "2b", 0.25, 0.75, 0.1787]]}}, "values": {"formation_energy_eV_per_atom": -0.291, "energy_above_hull_meV_per_atom": 66, "cohesive_energy_eV_per_atom": 4.68, "band_gap_eV": 0.0, "states_at_fermi_level_per_eV_per_atom": 0.47, "unenhanced_sommerfeld_coefficient_mJ_per_K2_per_mol_of_atoms": 1.12, "density_g_per_cm3": 13.75, "volume_Å3_per_atom": 15.17, "magnetic_order": "none", "formation_energy_with_spin_orbit_eV_per_atom": -0.315, "band_gap_with_spin_orbit_eV": 0.0, "states_at_fermi_level_with_spin_orbit_per_eV_per_atom": 0.49, "dimensions_of_bonding": 3, "is_polar": false, "nearest_neighbours_Å": {"Cu–Au": 2.63, "Hf–Cu": 2.72}, "neighbours": {"Hf": "8 Cu (2 at 2.72, 2 at 2.75 and 4 at 2.79 Å) and 4 Au (2 at 2.79 and 2 at 2.91 Å) [anticuboctahedron]", "Cu": "4 Au (1 at 2.63, 1 at 2.78 and 2 at 2.80 Å), 4 Hf (1 at 2.72, 1 at 2.75 and 2 at 2.79 Å) and 4 Cu (2 at 2.73, 1 at 2.85 and 1 at 2.96 Å) [anticuboctahedron]", "Au": "8 Cu (2 at 2.63, 2 at 2.78 and 4 at 2.80 Å) and 4 Hf (2 at 2.79 and 2 at 2.91 Å) [anticuboctahedron]"}, "shortest_distances_of_other_pairs_Å": {"Hf–Hf": 4.0}, "lowest_mixture_of_other_formulas": [{"formula": "HfCu4Au", "space_group": "F-43m", "share_of_atoms": 0.75, "formation_energy_eV_per_atom": -0.281, "structure_is_from": "OQMD"}, {"formula": "HfAu", "space_group": "P4/nmm", "share_of_atoms": 0.25, "formation_energy_eV_per_atom": -0.584, "structure_is_from": "the Materials Project"}], "energy_above_that_mixture_meV_per_atom": 66}, "notes_on_the_results": {"notes": ["No lower state came from starting with parallel or opposed spins."]}, "run_times": {"relaxation_and_ground_state": ["The learned potential PET-MAD, first guess at the structure, which DFT may not use (8 atoms): 12 s on 4 vCPUs (Intel Xeon).", "Our DFT code, r²SCAN single point, 10 runs: from 9 s (8 atoms, 72 k-points, spin-polarised) to 38 s (16 atoms, 120 k-points, spin-polarised, light settings) on 4 vCPUs (AMD EPYC), summing to 3.1 min.", "Our DFT code, r²SCAN single point, 2 runs (16 atoms, spin-polarised, light settings): 16 s (120 k-points) and 17 s (128 k-points) on 16 vCPUs.", "Our DFT code, r²SCAN relaxation, 2 runs (8 atoms): 12 s (336 k-points, 6 steps) and 15 s (756 k-points, 5 steps) on 16 vCPUs (AMD EPYC).", "Our DFT code, r²SCAN single point with band energies (8 atoms, 360 k-points, bands at 280 k-points): 14 s on 16 vCPUs (AMD EPYC).", "Our DFT code, r²SCAN single point with density of states (8 atoms, 245 k-points, 1,960-point k-mesh for the density of states): 11 s on 16 vCPUs (AMD EPYC).", "Our DFT code, r²SCAN+SOC single point with density of states (8 atoms, 245 k-points, 1,960-point k-mesh for the density of states): 39 s on 16 vCPUs (AMD EPYC).", "Together these used 46 vCPU-minutes."]}}